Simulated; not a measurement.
{"formula": "Li5Mn3Fe2O10", "space_group": "P-1", "property": "refractive index and optical absorption", "method": {"name": "r²SCAN+U by independent particles, moved to HSE06's gap, without excitons, local fields, phonons or spin–orbit coupling", "program": "dft", "known_error": "We have no test on magnets, and in our tests on 54 other crystals with direct gaps over 1.2 eV, it missed the refractive index measured below the gap by 3% on average."}, "notes": ["In a magnet one shift for all transitions is crude, and those within an ion's own shell, which colour many such crystals, are missing.", "The onsets share the error of HSE06's gap. In our tests on 44 magnetic insulators of 3d metals, HSE06 missed the measured gap, mostly an edge of absorption, by 0.7 eV on average, and was usually too wide.", "The remaining notes are on the crystal's structure and ground state.", "In our tests on oxides, the gap in r²SCAN with a U missed measured ones by 0.5 eV on average, and was about as often too wide as too narrow.", "r²SCAN+U can choose the wrong magnetic order, or give one to a crystal that really has none."], "values": {"refractive_index_at_long_wavelengths": 2.17, "electronic_permittivity": 4.71, "refractive_index_at_589_nm": 2.31, "refractive_index_at_589_nm_by_polarisation": {"at 24° from a": 2.23, "nearly perpendicular to the ab plane": 2.26, "at 34° from b": 2.44}, "birefringence_at_long_wavelengths": 0.084, "birefringence_at_589_nm": 0.216, "abbe_number": 8.1, "onset_of_direct_absorption_at_1_per_μm_eV": 2.92, "onset_above_band_gap_eV": 0.0, "onset_of_direct_absorption_at_10_per_μm_eV": 3.01, "direct_absorption_at_589_nm_per_μm": 0, "efficiency_of_an_ideal_solar_cell_0.5_μm_thick_by_direct_absorption_percent": 5.5}, "structure": {"cell": {"a": 5.142, "b": 5.168, "c": 7.71, "alpha": 103.97, "beta": 108.31, "gamma": 99.27}, "sites": [["Li", "1a", 0, 0, 0], ["Li", "2i", 0.2208, 0.1028, 0.7194], ["Li", "2i", 0.4251, 0.7107, 0.9164], ["Mn", "1g", 0, 0.5, 0.5], ["Mn", "2i", 0.3947, 0.1966, 0.395], ["Fe", "2i", 0.1989, 0.6037, 0.1863], ["O", "2i", 0.0321, 0.2672, 0.2723], ["O", "2i", 0.1887, 0.3634, 0.9483], ["O", "2i", 0.2181, 0.8203, 0.4635], ["O", "2i", 0.3868, 0.9575, 0.1637], ["O", "2i", 0.4104, 0.4229, 0.6424]], "relaxed_in": "r²SCAN+U (U = 1.7 eV on Mn and 2.5 eV on Fe)", "starting_structure": "a calculated one from the Materials Project"}, "ground_state": {"method": "r²SCAN+U", "program": "dft", "energy_above_hull_meV_per_atom": 38, "magnetic_order": "antiferromagnetic"}, "notes_on_the_results": {"notes": ["Every transition is moved up by 1.38 eV, which makes the least direct gap 2.92 eV, as in HSE06. That is also its band gap.", "The transition across r²SCAN+U's least direct gap is forbidden or nearly so: its Kane energy 2|p|²/m is under 0.01 eV. No transition at that point up to 3.0 eV higher has a mean Kane energy of 1 eV. But absorption is strong just above that gap, so the transition across the least direct gap doesn't describe the edge.", "Some polarisation reaches 1 per μm at 2.92 eV, and at 3.53 eV all of them do, a spread of 0.60 eV. The first polarisation lies at 35° from b and the last at 45° from a, 86° apart.", "Up to 10 eV, the mean ε₂, smoothed by 0.1 eV, has peaks of 4.0 at 3.2 eV, 1.7 at 3.9 eV, 4.6 at 4.8 eV and 4.5 at 6.7 eV.", "Sunlight (AM1.5G) offers 2.3 mA/cm² above the band gap of 2.92 eV, of which a film 500 nm thick on a mirror, with no reflection at its front, absorbs 2.3. With only the radiative loss of a perfect absorber with that gap, a film's efficiency would be 5.5%."]}, "run_times": {"this_property": ["HSE06 single point with band energies (40 atoms, 18 k-points, bands at 7 k-points, spin-polarised): 54 s on 16 vCPUs (AMD EPYC).", "r²SCAN+U single point with independent-particle optics (40 atoms, 120 k-points, 294 bands, k·p interpolation between the k-points, spin-polarised): 7.6 min on 16 vCPUs (Intel Xeon).", "r²SCAN+U single point with independent-particle optics (40 atoms, 120 k-points, 1 k-point for the optics, 102 empty bands, spin-polarised): 6.1 min on 16 vCPUs (Intel Xeon).", "Together these used 3.9 vCPU-hours."]}}